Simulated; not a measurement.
{"formula": "CuGaSnSe4", "space_group": "I-4", "property": "lattice thermal conductivity", "of": {"temperature_K": 600}, "method": {"name": "the phonons' Boltzmann equation with three-phonon, four-phonon and isotope scattering, and wave-like tunnelling between branches, on forces from r²SCAN+rVV10", "program": "The DFT code, phono3py 4.13 and FourPhonon 1.3, with our own scripts for the force constants", "known_error": "In our test of r²SCAN near 300 K on 44 crystals that are bonded in three dimensions, it lay typically 13% above single crystals' measured values and 50% above polycrystals', and one in ten was off by a factor of 2."}, "notes": ["The crystal is taken as perfectly ordered, and any mixing of its elements on one kind of site, as in a solid solution, would usually lower the conductivity, and greatly if their masses differ widely.", "The conductivity is a mean over directions, for the perfect lattice as it is at 0 K, whether or not that survives to this temperature.", "The force constants were fitted to the forces in 206 randomly displaced supercells, with Born charges found by perturbation theory with r²SCAN.", "The strongest bonds set the cubic forces' share, which says little of a loosely held atom.", "The carriers' medians are weighted by the heat that each mode carries, and that of the free path needn't be the product of the other two. These medians follow whichever modes still carry the heat, so more scattering can raise them.", "Branches are counted from the lowest at each wavevector.", "The phonons' mesh has 1,210 wavevectors, and a listed mode's share of the heat is that of all its equivalent wavevectors together. The modes nearest Γ also stand for the longer waves that the mesh misses, so their shares, and those of the lowest frequencies, depend on the mesh. The four-phonon rates are sampled at random, so the lifetime and share of a mode that is scattered mostly that way can be far off.", "Tunnelling between branches is in the conductivity, and is left out of the shares of the heat and of the medians.", "Wavevectors q are in the reciprocal axes of the conventional cell.", "The values leave out spin–orbit coupling.", "The remaining notes are on the crystal's structure and ground state.", "r²SCAN+rVV10 puts Cu's and Ag's filled d levels too high, so such a compound's gap is typically 0.6 to 1.1 eV too narrow, and can close."], "values": {"conductivity_W_per_m_K": 2.4, "conductivity_by_axis_W_per_m_K": {"a": 2.3, "b": 2.3, "c": 2.7}, "isotopically_pure_conductivity_W_per_m_K": 2.5, "conductivity_in_100_nm_grains_W_per_m_K": 1.6, "conductivity_by_axis_within_one_100_nm_grain_W_per_m_K": {"a": 1.6, "b": 1.6, "c": 1.8}, "frequency_below_which_heat_is_carried_in_100_nm_grains_cm-1": {"50%": 40, "90%": 68}, "percent_of_heat_by_the_lowest_three_branches_in_100_nm_grains": 87, "lattice_thermal_diffusivity_mm2_per_s": 1.5, "isochoric_heat_capacity_MJ_per_m3_K": 1.67, "heat_carriers": {"median_free_path_nm": 37, "median_speed_km_per_s": 1.9, "median_lifetime_ps": 19, "percent_of_heat_capacity_that_carries_half_the_heat": 0.97}, "frequency_below_which_heat_is_carried_cm-1": {"50%": 35, "90%": 61}, "percent_of_heat_by_frequency_cm-1": {"0 to 20": 20, "20 to 30": 18, "30 to 40": 24, "40 to 50": 20, "50 to 60": 8, "60 to 70": 4, "70 to 80": 2, "over 80": 4}, "percent_of_heat_by_branch": {"1": 34, "2": 31, "3": 26, "4": 2, "5": 2, "6": 1, "7 to 21": 4}, "modes_that_carry_the_most_heat": [{"branch": 3, "at": "q = (1/11, 0, 1/5)", "equivalent_wavevectors": 8, "frequency_cm-1": 30, "speed_km_per_s": 3.5, "lifetime_ps": 28, "percent_of_heat": 3.8}, {"branch": 3, "at": "q = (1/11, 0, 0)", "equivalent_wavevectors": 4, "frequency_cm-1": 18, "speed_km_per_s": 3.3, "lifetime_ps": 52, "percent_of_heat": 3.4}, {"branch": 2, "at": "q = (1/11, 0, 0)", "equivalent_wavevectors": 4, "frequency_cm-1": 14, "speed_km_per_s": 2.4, "lifetime_ps": 88, "percent_of_heat": 3.0}, {"branch": 1, "at": "q = (1/11, 0, 1/5)", "equivalent_wavevectors": 8, "frequency_cm-1": 13, "speed_km_per_s": 1.6, "lifetime_ps": 98, "percent_of_heat": 2.7}, {"branch": 3, "at": "q = (0, 0, 1/5)", "equivalent_wavevectors": 2, "frequency_cm-1": 21, "speed_km_per_s": 3.4, "lifetime_ps": 67, "percent_of_heat": 2.7}, {"branch": 1, "at": "q = (1/11, 0, 0)", "equivalent_wavevectors": 4, "frequency_cm-1": 12, "speed_km_per_s": 2.3, "lifetime_ps": 77, "percent_of_heat": 2.4}, {"branch": 2, "at": "q = (1/11, 0, 1/5)", "equivalent_wavevectors": 8, "frequency_cm-1": 20, "speed_km_per_s": 2.4, "lifetime_ps": 36, "percent_of_heat": 2.3}, {"branch": 3, "at": "q = (1/11, 1/11, 1/5)", "equivalent_wavevectors": 8, "frequency_cm-1": 38, "speed_km_per_s": 3.5, "lifetime_ps": 18, "percent_of_heat": 2.2}], "heat_capacity_weighted_anharmonic_linewidth_percent_of_frequency": 3.4, "that_linewidth_without_four_phonon_scattering_percent": 1.4, "cubic_forces_at_classical_thermal_displacements_percent_of_harmonic": 28, "four_phonon_percent_of_heat_carrying_phonons_scattering": 18, "tunnelling_percent_of_conductivity": 4}, "structure": {"cell": {"a": 5.562, "c": 11.108}, "sites": [["Cu", "2a", 0, 0, 0], ["Ga", "2b", 0, 0, 0.5], ["Sn", "2c", 0, 0.5, 0.25], ["Se", "8g", 0.2249, 0.2737, 0.8746]], "relaxed_in": "r²SCAN+rVV10", "starting_structure": "a calculated one from the Materials Project"}, "ground_state": {"method": "r²SCAN+rVV10", "program": "dft", "energy_above_hull_meV_per_atom": 12, "magnetic_order": "none"}, "notes_on_the_results": {"notes": ["The conductivity would be 24% higher without four-phonon scattering, and unchanged in the relaxation-time approximation.", "Our own correction for the longest sound waves, which phono3py's mesh samples poorly, gives 12% of the conductivity.", "The grains' walls are taken to scatter every phonon. The conductivity in grains includes 0.10 W/(m K) of tunnelling, which was calculated again with the walls' scattering added to the modes' widths. The values by axis within one grain include tunnelling.", "Tunnelling isn't calculated again for the mean values without four-phonon scattering and with one isotope of each element, but is held at 0.10 W/(m K).", "By the fitted force constants, the lowest optical mode at Γ is 69 cm⁻¹, moving the atoms mostly perpendicular to c, with 49% of its kinetic energy on Se, 33% on Cu and 17% on Sn; and the lowest mode of the waves that double the cell, at q = (1/2, 1/2, 0), is 42 cm⁻¹, with 48% of its kinetic energy on Se, 30% on Sn, 12% on Cu and 10% on Ga. A mode can be low because its atoms are heavy, so these shares needn't show which atom is held most loosely.", "A separate calculation of its harmonic spectrum, by frozen waves, found no imaginary mode at its own wavevectors."]}, "run_times": {"this_property": ["Drawing of randomly displaced supercells: 1 s on 4 vCPUs (AMD EPYC).", "r²SCAN+rVV10 single point, 184 runs: from 8 s (21 atoms, 18 k-points) to 26 s (35 atoms, 24 k-points) on 16 vCPUs, summing to 39 min.", "r²SCAN+rVV10 single point, 26 runs: from 15 s (21 atoms, 9 k-points) to 27 s (28 atoms, 9 k-points) on 4 vCPUs (AMD EPYC), summing to 9.0 min.", "r²SCAN DFPT permittivity and Born charges with their ground state (7 atoms, 245 k-points, 980-point k-mesh for the density and further k-points of its own for the field's response): 62 s on 16 vCPUs (AMD EPYC).", "phono3py and FourPhonon, phonon Boltzmann transport with three-phonon scattering and randomly sampled four-phonon processes, after a fit of force constants to given forces (7 atoms, 1,210 three-phonon q-points): 3.7 min on 16 vCPUs (AMD EPYC).", "Together these used 12 vCPU-hours."]}}